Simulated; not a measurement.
{"formula": "La4Ni3O10", "space_group": "Cmce", "property": "sound speeds, the Debye temperature, and rough estimates of the thermal conductivity", "method": {"name": "Christoffel's equation for sound, starting from the crystal as relaxed in revPBE+D3", "program": "dft", "in_general": "The elastic constants, from strained cells in the ground state's own method, give the speeds and the Debye temperature. Cahill's model gives the conductivity of a glass, and Slack's formula a rough one for the crystal, with no scattering calculated and the anharmonicity guessed from Poisson's ratio. In our test on 51 measured crystals, with r²SCAN's elastic constants, Slack's was typically off by a factor of 2.6, either way. The ground state's own program gives the stresses. Our own scripts fit the elastic constants to them, and apply the published formulas.", "caveats": ["The ground state's runs didn't search the filling of the open d or f shell, so a state of lower energy, perhaps with a gap, may have been missed."]}, "values": {"longitudinal_sound_speed_of_a_polycrystal_in_km/s": null, "shear_sound_speed_of_a_polycrystal_in_km/s": null, "Debye_mean_of_the_sound_speeds_in_km/s": null, "highest_sound_speed_in_any_direction_in_km/s": null, "lowest_sound_speed_in_any_direction_in_km/s": null, "acoustic_impedance_of_a_polycrystal_in_MRayl": null, "Debye_temperature_from_the_elastic_constants_in_K": null, "least_lattice_thermal_conductivity_at_300_K_by_Cahill's_model_in_W/(m_K)": null, "lattice_thermal_conductivity_at_300_K_by_Slack's_formula_in_W/(m_K)": null}, "structure": {"cell": {"a": 5.378, "b": 27.865, "c": 5.498}, "sites": [["La", "8f", 0, 0.0676, 0.4976], ["La", "8f", 0, 0.1989, 0.4873], ["Ni", "4a", 0, 0, 0], ["Ni", "8f", 0, 0.1387, 0.9968], ["O", "8e", 0.25, 0.01, 0.25], ["O", "8e", 0.25, 0.132, 0.25], ["O", "8e", 0.25, 0.3525, 0.25], ["O", "8f", 0, 0.069, 0.9363], ["O", "8f", 0, 0.2168, 0.0436]], "relaxed_in": "revPBE+D3", "starting_structure": "a measured one from the Crystallography Open Database"}, "notes_on_the_results": {"notes": ["Sound, from the elastic constants by the DFT code's revPBE+D3: not settled. A strained cell lies 1.4 meV per atom lower than it would if its stress were linear in the strain, so the stresses give no reliable elastic constants. That can happen where a strain lets an open shell's orbitals or spins settle into another state, or where the crystal is near an instability."]}, "run_times": {"this_calculation": ["revPBE+D3 relaxation in a fixed cell for the elastic constants, 9 runs (68 atoms, 256 k-points, spin-polarised): from 25 min (10 steps) to 3.3 h (24 steps) on 32 vCPUs, summing to 13 h.", "revPBE+D3 single point for the elastic constants (68 atoms, 256 k-points, spin-polarised): 12 min on 32 vCPUs (AMD EPYC).", "Together these used 422 vCPU-hours."]}}